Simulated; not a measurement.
{"formula": "Sr2GaAsN", "space_group": "P2_1/m", "property": "magnetic ground state among collinear orders", "method": {"name": "r²SCAN", "program": "dft", "known_error": "On metals with no moment on V to Ni or in an f shell in our tests, it told rightly whether a magnet has a net moment or is an antiferromagnet in 4 of 7, gave moments to 7 of 18 that have no magnetic order, and made weak magnets' moments several times too large. Its competing phases and elements may have used any of our builds. Put on one zero, their energies agreed within 0.13 meV per atom in nine of ten, but about one magnetic run in fifty ended in another state."}, "notes": ["The moments are spins alone, and a site's is that within a sphere whose radius is about 0.4 of its atom's shortest bond."], "caution": "Some of these results are doubtful; see the notes after them.", "values": {"magnetic_order": "ferromagnetic", "kind_of_order_is_decided_in_this_method": false, "net_moment_μB_per_formula_unit": 0.39, "magnetisation_T": 0.04, "site_moments_μB": {"As": 0.04, "N": 0.03}, "spin_polarisation_at_fermi_level_percent": -34, "list_of_orders": [{"order": "parallel spins", "energy_meV_per_magnetic_atom": 0}, {"order": "no moments", "energy_meV_per_magnetic_atom": 5.6}]}, "structure": {"cell": {"a": 6.764, "b": 3.964, "c": 9.1, "beta": 108.02}, "sites": [["Sr", "2e", 0.2011, 0.25, 0.4649], ["Sr", "2e", 0.2013, 0.25, 0.8715], ["Ga", "2e", 0.5272, 0.25, 0.2849], ["As", "2e", 0.6915, 0.25, 0.8263], ["N", "2e", 0.8194, 0.25, 0.3269]], "relaxed_in": "r²SCAN", "starting_structure": "a calculated one from the Alexandria database"}, "ground_state": {"method": "r²SCAN", "program": "dft", "energy_above_hull_meV_per_atom": 115}, "notes_on_the_results": {"notes": ["By their coarse meshes of k-points, the list's energies can be several meV off.", "The polarisation is averaged over about 0.1 eV, and is negative since it favours the minority spin.", "The magnetic order is undecided, since no order with opposed spins was tried. The values are for parallel spins. DFT often gives a metal weak moments that the real one lacks, so this one's may not be real.", "This is the lowest state found from two collinear starts. The list's distances and energies, per As or N atom, are from rougher runs with fewer k-points, on the structure relaxed from parallel spins. With the full k-points, and relaxed only where that promised a gain, the best other state lies 5.4 meV per As or N atom higher. Most of the moment lies outside the spheres of the atoms that count as magnetic, so these energies aren't couplings between those atoms' spins."]}}